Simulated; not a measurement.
{"formula": "BaAgAu4", "space_group": "F-43m", "property": "Bader charges", "method": {"name": "r²SCAN, with Bader's analysis of the density", "program": "our DFT code", "known_error": "In our tests on over 100 crystals, our DFT code's and VASP's mean charges of an element differed by 0.01 e in the median, and by about 0.3 e at most, in perchlorates, where our DFT code's match a calculation with all the electrons."}, "notes": ["A Bader charge is not an oxidation state: in a salt it's usually smaller, and in an alloy it also counts how the atoms share the space.", "Our own script averages the atoms' charges, and gives any maximum of the density on a bond between two like atoms of a non-metal or metalloid to those atoms.", "Electrons between the atoms, as in an electride, count as an atom's unless the density has a maximum there.", "The values leave out spin–orbit coupling."], "values": {"mean_charges_e": {"Ba": 1.32, "Ag": 0.01, "Au": -0.33}, "mean_basin_volumes_Å3": {"Ba": 22.5, "Ag": 21.9, "Au": 21.3}}, "structure": {"cell": {"a": 8.036}, "sites": [["Ba", "4a", 0, 0, 0], ["Ag", "4c", 0.25, 0.25, 0.25], ["Au", "16e", 0.6239, 0.6239, 0.6239]], "relaxed_in": "r²SCAN", "starting_structure": "a calculated one from the Alexandria database"}, "ground_state": {"method": "r²SCAN", "program": "our DFT code", "energy_above_hull_meV_per_atom": 82, "magnetic_order": "none"}, "run_times": {"this_property": ["Our DFT code, r²SCAN single point with Bader charges (6 atoms, 9×9×9 k-mesh): 14 s on 4 vCPUs (AMD EPYC)."]}}